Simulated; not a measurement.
{"formula": "Y4Rh2Au", "space_group": "R-3m", "property": "electric field gradients and quadrupole couplings", "method": {"name": "r²SCAN", "program": "dft", "known_error": "These runs use's own PAW data, which differ from the ground state's."}, "notes": ["The gradients are for atoms at rest. Vzz is the tensor's principal value of largest size. A coupling is the size of eQVzz/h, for the isotope's tabulated quadrupole moment Q (Stone, IAEA, INDC(NDS)-0833, 2021). A site's number counts its element's sites in the structure's order.", "Spin–orbit coupling is left out, which can move the gradients at and beside Au. In our tests it moved some heavy elements' by next to nothing, and Bi's in Bi₂Se₃ by over half."], "caution": "Some of these results are doubtful; see the notes after them.", "values": {"sites": {"Y1": {"Vzz_1e21_V_per_m2": -5.61, "asymmetry": 0.0}, "Y2": {"Vzz_1e21_V_per_m2": 5.06, "asymmetry": 0.0}, "Rh": {"Vzz_1e21_V_per_m2": -1.06, "asymmetry": 0.0}, "Au": {"Vzz_1e21_V_per_m2": -0.56, "asymmetry": 0.0, "Vzz_axis": "along c (towards a neighbouring Y)", "isotope": "197Au", "quadrupole_coupling_size_MHz": 7.42, "highest_NQR_line_MHz": 3.71}}}, "structure": {"cell": {"a": 4.878, "c": 23.845}, "sites": [["Y", "6c", 0, 0, 0.1278], ["Y", "6c", 0, 0, 0.3786], ["Rh", "6c", 0, 0, 0.2504], ["Au", "3a", 0, 0, 0]], "relaxed_in": "r²SCAN", "starting_structure": "a calculated one from the Alexandria database"}, "ground_state": {"method": "r²SCAN", "program": "dft", "energy_above_hull_meV_per_atom": 64, "magnetic_order": "none"}, "notes_on_the_results": {"notes": ["By Löwdin's projections in the DFT code, Au's d orbitals hold 9.55 electrons, and dxy + dx²−y² − (dxz + dyz)/2 − dz² is 0.00, with z along the axis of Vzz. These counts move charge from anions to cations, so they compare only between sites with like neighbours, and to about 0.03 electron. A positive imbalance makes Vzz more positive, but uneven p orbitals, which aren't counted, often outweigh it.", "The gradient at Au is less sure than the known error says. Those of linear gold(I) were 11 to 38% too small, and those of square-planar gold(III) up to 1.9 mm/s off, most of all where the measured one is near zero.", "At Y1, Y2 and Rh, a coarser mesh of k-points may change the gradient by up to a quarter, or by 0.04 × 10²¹ V/m² where it is small."]}, "run_times": {"this_property": ["r²SCAN single point with electric field gradients (7 atoms, 2,916 k-points): 2.4 min on 4 vCPUs (Intel Xeon).", "r²SCAN single point with electric field gradients on a coarser k-mesh as a check (7 atoms, 1,323 k-points): 42 s on 4 vCPUs (Intel Xeon).", "r²SCAN single point (7 atoms, 500 k-points): 19 s on 4 vCPUs (AMD EPYC).", "Together these used 14 vCPU-minutes."]}}